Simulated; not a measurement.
{"subject": "A step of wet etching: the Si–N bond of Si(NH₂)₃–NHSiH₃, attacked in water by HF₂⁻ with NH₄⁺, with 3 further water molecules", "context": "The cluster is a free molecule that stands for one site of silicon nitride, with no lattice to hold it. The etchant is met in buffered HF. Clusters and etchants are crossed systematically, so this needn't be a workable etch, and one step's rate isn't a film's etch rate.", "cluster_smiles": "N[Si:1](N)(N)[NH:2][SiH3]", "etchant_smiles": "[F-:3].F.[NH4+]", "numbered_atoms": "1 is the centre, 2 leaves it, and 3 or an atom like it attacks. Protons on N, O, S and halogens are free to move, so the names are of the starting forms.", "total_charge": 0, "method": {"search": "A learned potential (OrbMol-v2), with a correction for the solvent that we fitted to DFT, searched at random for the complexes, intermediates and saddles, with protons passing directly or by way of the other molecules. It kept only paths on which the named etchant breaks the named bond, though a water may bind the centre too, and which leave the cluster's other bonds whole. So an attack by another of the molecules, on another bond or on a capping group may be faster. Most of that search ran on a quicker network that we taught to copy the potential, which then refined the lowest. All structures are closed shells, so no path by way of radicals, or of the solid's own electrons and holes, was searched.", "structures_and_vibrations": "B3LYP-D4 in PySCF, in a C-PCM continuum of water with SMD's radii (but at least 2 Å for metals), then converged the lowest candidates, followed each saddle downhill to both its ends by relaxations in short steps, and gave the vibrations, by differences of its forces. Its basis is def2-SVP on H to F, and def2-TZVP on heavier atoms without the main groups' f functions, with diffuse functions on N, chalcogens and halogens. Every structure, vibration and energy here is from DFT or beyond. ", "energies": "Final energies are single points by PySCF, in the def2-TZVPD basis with density fitting, in SMD's continuum of water at 25 °C, with SMD18's radii for Br and I and at least 2 Å for each metal. Elements past Kr have def2's scalar-relativistic core potentials, and there is no other relativity, no spin–orbit coupling and no counterpoise correction. The second continuum is C-PCM, with 1.2 times the van der Waals radii (1.32 Å for H, and at least 2.4 Å for metals) and no surface tensions. The values in a vacuum are on the same structures. There most ions with two or more negative charges don't bind their last electrons, which only the basis holds in. CCSD(T) is a composite estimate of its basis limit in a vacuum, with ωB97M-V's solvation energy added: Hartree–Fock in quadruple zeta, MP2's correlation extrapolated from triple and quadruple zeta (both by PySCF), and Psi4's DLPNO-CCSD(T) less its local MP2 in triple zeta, with its normal cut-offs, but for a tight one on pairs and looser ones on triples. The bases are jun-cc-pV(n+d)Z for H, B to F and Al to Cl, cc-pwCVnZ for the d block, and aug-cc-pwCVnZ less its highest diffuse shell for the heavier p block, with core potentials from Cu on. The d block's outer cores and the heavier p block's d shells are correlated, and other cores are frozen. On 14 small reactions of ours, the local approximation was 0.014 eV (0.6% of their mean size) from canonical CCSD(T) on average, and at most 0.04 eV (3%), and bound every complex a little too weakly.", "charges_and_bond_orders": "Charges, Wiberg's bond orders (both in intrinsic atomic orbitals) and frontier levels are ωB97M-V's in SMD. Atoms are numbered by their lines in that point's own structure, and angles are in degrees.", "free_energies": "A free energy adds to each method's energy the zero-point and thermal terms of a rigid rotor and harmonic oscillator, with Grimme's free-rotor entropy for soft modes, at 1 mol/L. Each state is the lowest arrangement that was found for it, with no symmetry number or entropy of conformers, so values are for one bond. Changes of conformer and of hydrogen bonds, the moves of protons away from an intermediate's centre or within the reactants' and products' complexes, and a metal's uptake of water are all taken to be fast.", "barriers_and_rates": "The barrier is the largest rise in free energy along the path, from the separate reactants, their complex, or any intermediate that is reached before that rise's top. B3LYP-D4, with estimated thermal terms, judges which minima off the path are so reached. But where such a minimum seemed deep enough to raise the barrier, and its way in lay within about 30 kJ/mol of that top, ωB97M-V at 25 °C settles it for all methods. Every method's barrier is along the path that is lowest by ωB97M-V, which needn't be its own lowest. Rates are Eyring's, with no tunnelling or recrossing. The continuum is that of pure water at 25 °C at every temperature, which is a rough stand-in for a hot or concentrated bath, and its own entropy is counted in the energy. Bringing molecules together costs a gas's entropy here, so a barrier from the separate reactants probably grows too fast with temperature, by roughly 15 kJ/mol in 100 K, and these rates give no reliable activation energy."}, "known_errors": "These calculations missed their check against measurements, in every method. On 31 measured rates of molecules in water, ωB97M-V's barriers are 13 kJ/mol (17%) off on average, which is over a hundredfold in rate. It orders 49 of 53 clearly different pairs of molecules' rates rightly, but its differences are about as far off as the measured ones are large. Against 19 etch rates of Si, Ge and their compounds, each taken as one site's barrier, it's 27 kJ/mol (30%) off, and orders only 16 of 21 clear pairs rightly, so it doesn't predict selectivities. Its 22 activation energies are 30 kJ/mol (51%) too low on average. No molecule tested an oxidation, fluoride's attack on Si, or any bond of Si or Ge but Si–O, and nothing tested HfO₂, ZrO₂, a low-k film or any III–V compound but AlN. For Si–N bonds, ωB97M-V's barriers are 38 kJ/mol (40%) too low on average against six etch rates of silicon nitride, and they wrongly make it faster than silica in dilute HF. In our own tests, three new searches in place of the one, with an earlier and less thorough way of following them up, moved 102 barriers by 4 kJ/mol (6%) on average, 13 of them by over 10, and by at most 26. Converging and vibrating the structures again in a triple-zeta basis on every atom moved 21 smaller cases' barriers by 1.2 kJ/mol (1.4%) on average, and by at most 4. The forces leave out the grid's response. Adding it, on a finer grid, moved 34 structures' free energies by 0.3 kJ/mol on average (0.4% of a typical barrier), and by at most 3.", "separate_reactants": {"about": "The zero of every level is the cluster alone at 1 mol/L, and the etchant together with its waters at 1 mol/L, each in the continuum. That leaves out the coming together of HF₂⁻ and NH₄⁺ from a dilute bath, whose free energy is +11 kJ/mol by ωB97M-V at 1 mol/L, from three waters round each.", "cluster": {"centre": "Si2", "centre's_charge": 1.74, "centre's_neighbours": [{"atoms": "Si2–N5", "group": "NH(Si), which leaves", "length_ang": 1.733, "bond_order": 0.74, "charge": -1.2, "hydrogen_bonds_accepted": 0}, {"atoms": "Si2–N1", "group": "NH₂", "length_ang": 1.723, "bond_order": 0.79, "charge": -1.05, "hydrogen_bonds_accepted": 0, "angle_from_the_leaving_atom": 103}, {"atoms": "Si2–N3", "group": "NH₂", "length_ang": 1.719, "bond_order": 0.81, "charge": -1.06, "hydrogen_bonds_accepted": 0, "angle_from_the_leaving_atom": 121}, {"atoms": "Si2–N4", "group": "NH₂", "length_ang": 1.72, "bond_order": 0.81, "charge": -1.05, "hydrogen_bonds_accepted": 0, "angle_from_the_leaving_atom": 104}], "highest_filled_eV": -9.282, "lowest_empty_eV": 0.824}, "etchant_with_its_waters": {"molecules": "HF₂⁻ + NH₄⁺ + 3 H₂O", "highest_filled_eV": -11.541}}, "mechanism": "associative: the centre takes a new group, and the bond breaks afterwards", "lowest_path_found": [{"point": "the reactants' complex", "molecules": "Si₂H₁₁N₄⁺ + 2 F⁻ + NH₄⁺ + 3 H₂O", "free_energy_at_25_C_kJ_per_mol": {"ωB97M-V": 11.3, "PBE0-D3(BJ)": 1.8, "r²SCAN-D4": -0.3, "LC-ωPBE-D3(BJ)": 5.6, "ωB97M-V in C-PCM": 22.7}, "energy_without_thermal_terms_by_ωB97M-V_kJ_per_mol": -61.8, "centre": "Si2", "centre's_charge": 1.78, "centre's_neighbours": [{"atoms": "Si2–N5", "group": "NH(Si), which leaves", "length_ang": 1.694, "bond_order": 0.84, "charge": -1.2, "hydrogen_bonds_accepted": 0}, {"atoms": "Si2–N1", "group": "NH₂", "length_ang": 1.694, "bond_order": 0.86, "charge": -1.04, "hydrogen_bonds_accepted": 0, "angle_from_the_leaving_atom": 110}, {"atoms": "Si2–N3", "group": "NH₂", "length_ang": 1.716, "bond_order": 0.81, "charge": -1.02, "hydrogen_bonds_accepted": 1, "angle_from_the_leaving_atom": 115}, {"atoms": "Si2–N4", "group": "NH₃", "length_ang": 1.832, "bond_order": 0.56, "charge": -0.81, "hydrogen_bonds_accepted": 0, "angle_from_the_leaving_atom": 105}]}, {"point": "saddle 1", "what": "Between the two ends of its descents, Si2–F7 forms.", "unstable_mode_per_cm": "106i", "that_mode_mostly_changes": ["Si2–F7"], "free_energy_at_25_C_kJ_per_mol": {"ωB97M-V": 16.3, "PBE0-D3(BJ)": 20.9, "r²SCAN-D4": 10.3, "LC-ωPBE-D3(BJ)": 16.5, "ωB97M-V in C-PCM": 36.0}, "energy_without_thermal_terms_by_ωB97M-V_kJ_per_mol": -63.4, "centre": "Si2", "centre's_charge": 1.75, "centre's_neighbours": [{"atoms": "Si2–N5", "group": "NH(Si), which leaves", "length_ang": 1.71, "bond_order": 0.81, "charge": -1.18, "hydrogen_bonds_accepted": 0}, {"atoms": "Si2–N1", "group": "NH₂", "length_ang": 1.696, "bond_order": 0.87, "charge": -1.03, "hydrogen_bonds_accepted": 0, "angle_from_the_leaving_atom": 122}, {"atoms": "Si2–N3", "group": "NH₃", "length_ang": 1.851, "bond_order": 0.54, "charge": -0.78, "hydrogen_bonds_accepted": 0, "angle_from_the_leaving_atom": 108}, {"atoms": "Si2–N4", "group": "NH₂", "length_ang": 1.742, "bond_order": 0.77, "charge": -1.02, "hydrogen_bonds_accepted": 1, "angle_from_the_leaving_atom": 111}, {"atoms": "Si2–F7", "group": "F", "length_ang": 2.396, "bond_order": 0.13, "charge": -0.68, "hydrogen_bonds_accepted": 2, "angle_from_the_leaving_atom": 78}]}, {"point": "intermediate 1", "what": "an adduct", "molecules": "Si₂H₁₁N₄F + F⁻ + NH₄⁺ + 3 H₂O", "free_energy_at_25_C_kJ_per_mol": {"ωB97M-V": -34.2, "PBE0-D3(BJ)": -36.3, "r²SCAN-D4": -42.5, "LC-ωPBE-D3(BJ)": -36.8, "ωB97M-V in C-PCM": -25.1}, "energy_without_thermal_terms_by_ωB97M-V_kJ_per_mol": -118.2, "centre": "Si2", "centre's_charge": 1.76, "centre's_neighbours": [{"atoms": "Si2–N5", "group": "NH(Si), which leaves", "length_ang": 1.74, "bond_order": 0.74, "charge": -1.18, "hydrogen_bonds_accepted": 0}, {"atoms": "Si2–N1", "group": "NH₂", "length_ang": 1.756, "bond_order": 0.74, "charge": -1.01, "hydrogen_bonds_accepted": 1, "angle_from_the_leaving_atom": 118}, {"atoms": "Si2–N3", "group": "NH₃", "length_ang": 1.99, "bond_order": 0.43, "charge": -0.78, "hydrogen_bonds_accepted": 0, "angle_from_the_leaving_atom": 90}, {"atoms": "Si2–N4", "group": "NH₂", "length_ang": 1.756, "bond_order": 0.74, "charge": -1.0, "hydrogen_bonds_accepted": 1, "angle_from_the_leaving_atom": 118}, {"atoms": "Si2–F7", "group": "F", "length_ang": 1.734, "bond_order": 0.46, "charge": -0.65, "hydrogen_bonds_accepted": 0, "angle_from_the_leaving_atom": 90}]}, {"point": "saddle 2", "what": "Between the two ends of its descents, H15 moves from N9 to N5.", "unstable_mode_per_cm": "1015i", "that_mode_mostly_changes": ["N9–H15", "N5–H15"], "free_energy_at_25_C_kJ_per_mol": {"ωB97M-V": -11.1, "PBE0-D3(BJ)": -15.2, "r²SCAN-D4": -25.0, "LC-ωPBE-D3(BJ)": -17.0, "ωB97M-V in C-PCM": 7.3}, "energy_without_thermal_terms_by_ωB97M-V_kJ_per_mol": -73.4, "note": "By ωB97M-V, with the thermal terms, it lies under a neighbouring minimum, and so is no barrier from that side.", "centre": "Si2", "centre's_charge": 1.77, "centre's_neighbours": [{"atoms": "Si2–N5", "group": "NH₂(Si), which leaves", "length_ang": 1.818, "bond_order": 0.58, "charge": -1.06, "hydrogen_bonds_accepted": 0}, {"atoms": "Si2–N1", "group": "NH₃", "length_ang": 2.018, "bond_order": 0.41, "charge": -0.77, "hydrogen_bonds_accepted": 0, "angle_from_the_leaving_atom": 88}, {"atoms": "Si2–N3", "group": "NH₂", "length_ang": 1.714, "bond_order": 0.83, "charge": -1.03, "hydrogen_bonds_accepted": 0, "angle_from_the_leaving_atom": 116}, {"atoms": "Si2–N4", "group": "NH₂", "length_ang": 1.738, "bond_order": 0.78, "charge": -1.01, "hydrogen_bonds_accepted": 1, "angle_from_the_leaving_atom": 114}, {"atoms": "Si2–F7", "group": "F", "length_ang": 1.706, "bond_order": 0.49, "charge": -0.65, "hydrogen_bonds_accepted": 0, "angle_from_the_leaving_atom": 90}], "other_changing_bonds": [{"atoms": "N5–H15", "length_ang": 1.258, "bond_order": 0.46}, {"atoms": "N9–H15", "length_ang": 1.35, "bond_order": 0.39}]}, {"point": "intermediate 2", "what": "an adduct", "molecules": "Si₂H₁₂N₄F⁺ + F⁻ + NH₃ + 3 H₂O", "free_energy_at_25_C_kJ_per_mol": {"ωB97M-V": -8.4, "PBE0-D3(BJ)": -9.1, "r²SCAN-D4": -14.6, "LC-ωPBE-D3(BJ)": -11.6, "ωB97M-V in C-PCM": 3.7}, "energy_without_thermal_terms_by_ωB97M-V_kJ_per_mol": -83.7, "centre": "Si2", "centre's_charge": 1.77, "centre's_neighbours": [{"atoms": "Si2–N5", "group": "NH₂(Si), which leaves", "length_ang": 1.857, "bond_order": 0.53, "charge": -0.98, "hydrogen_bonds_accepted": 0}, {"atoms": "Si2–N1", "group": "NH₃", "length_ang": 1.976, "bond_order": 0.45, "charge": -0.78, "hydrogen_bonds_accepted": 0, "angle_from_the_leaving_atom": 88}, {"atoms": "Si2–N3", "group": "NH₂", "length_ang": 1.711, "bond_order": 0.84, "charge": -1.03, "hydrogen_bonds_accepted": 0, "angle_from_the_leaving_atom": 115}, {"atoms": "Si2–N4", "group": "NH₂", "length_ang": 1.733, "bond_order": 0.8, "charge": -1.01, "hydrogen_bonds_accepted": 1, "angle_from_the_leaving_atom": 113}, {"atoms": "Si2–F7", "group": "F", "length_ang": 1.706, "bond_order": 0.49, "charge": -0.65, "hydrogen_bonds_accepted": 0, "angle_from_the_leaving_atom": 89}]}, {"point": "saddle 3", "what": "Between the two ends of its descents, H25 moves from N4 to N9.", "unstable_mode_per_cm": "1092i", "that_mode_mostly_changes": ["N4–H25", "N9–H25"], "free_energy_at_25_C_kJ_per_mol": {"ωB97M-V": 7.8, "PBE0-D3(BJ)": 3.7, "r²SCAN-D4": -4.0, "LC-ωPBE-D3(BJ)": 4.1, "ωB97M-V in C-PCM": 13.8}, "energy_without_thermal_terms_by_ωB97M-V_kJ_per_mol": -53.9, "centre": "Si2", "centre's_charge": 1.77, "centre's_neighbours": [{"atoms": "Si2–N5", "group": "NH₂(Si), which leaves", "length_ang": 2.029, "bond_order": 0.4, "charge": -0.96, "hydrogen_bonds_accepted": 0}, {"atoms": "Si2–N1", "group": "NH₂", "length_ang": 1.714, "bond_order": 0.82, "charge": -1.05, "hydrogen_bonds_accepted": 0, "angle_from_the_leaving_atom": 89}, {"atoms": "Si2–N3", "group": "NH₂", "length_ang": 1.726, "bond_order": 0.8, "charge": -1.04, "hydrogen_bonds_accepted": 0, "angle_from_the_leaving_atom": 89}, {"atoms": "Si2–N4", "group": "NH₂", "length_ang": 1.814, "bond_order": 0.6, "charge": -0.9, "hydrogen_bonds_accepted": 1, "angle_from_the_leaving_atom": 87}, {"atoms": "Si2–F7", "group": "F", "length_ang": 1.716, "bond_order": 0.48, "charge": -0.66, "hydrogen_bonds_accepted": 0, "angle_from_the_leaving_atom": 179}], "other_changing_bonds": [{"atoms": "N4–H25", "length_ang": 1.304, "bond_order": 0.43}, {"atoms": "N9–H25", "length_ang": 1.301, "bond_order": 0.44}]}, {"point": "intermediate 3", "what": "an adduct", "molecules": "Si₂H₁₁N₄F + F⁻ + NH₄⁺ + 3 H₂O", "free_energy_at_25_C_kJ_per_mol": {"ωB97M-V": 6.0, "PBE0-D3(BJ)": 3.9, "r²SCAN-D4": -1.6, "LC-ωPBE-D3(BJ)": 3.9, "ωB97M-V in C-PCM": 15.5}, "energy_without_thermal_terms_by_ωB97M-V_kJ_per_mol": -72.6, "centre": "Si2", "centre's_charge": 1.76, "centre's_neighbours": [{"atoms": "Si2–N5", "group": "NH₂(Si), which leaves", "length_ang": 2.042, "bond_order": 0.39, "charge": -0.96, "hydrogen_bonds_accepted": 0}, {"atoms": "Si2–N1", "group": "NH₂", "length_ang": 1.758, "bond_order": 0.72, "charge": -1.01, "hydrogen_bonds_accepted": 1, "angle_from_the_leaving_atom": 89}, {"atoms": "Si2–N3", "group": "NH₂", "length_ang": 1.73, "bond_order": 0.8, "charge": -1.04, "hydrogen_bonds_accepted": 0, "angle_from_the_leaving_atom": 88}, {"atoms": "Si2–N4", "group": "NH₂", "length_ang": 1.759, "bond_order": 0.73, "charge": -1.0, "hydrogen_bonds_accepted": 1, "angle_from_the_leaving_atom": 89}, {"atoms": "Si2–F7", "group": "F", "length_ang": 1.722, "bond_order": 0.48, "charge": -0.66, "hydrogen_bonds_accepted": 0, "angle_from_the_leaving_atom": 180}]}, {"point": "saddle 4", "what": "Between the two ends of its descents, Si2–N5 breaks.", "unstable_mode_per_cm": "74i", "that_mode_mostly_changes": ["Si2–N5"], "free_energy_at_25_C_kJ_per_mol": {"ωB97M-V": 3.0, "PBE0-D3(BJ)": 2.4, "r²SCAN-D4": -2.4, "LC-ωPBE-D3(BJ)": 6.8, "ωB97M-V in C-PCM": 15.1}, "energy_without_thermal_terms_by_ωB97M-V_kJ_per_mol": -58.6, "note": "By ωB97M-V, with the thermal terms, it lies under a neighbouring minimum, and so is no barrier from that side.", "centre": "Si2", "centre's_charge": 1.84, "centre's_neighbours": [{"atoms": "Si2–N5", "group": "NH₂(Si), which leaves", "length_ang": 2.811, "bond_order": 0.1, "charge": -1.02, "hydrogen_bonds_accepted": 0}, {"atoms": "Si2–N1", "group": "NH₂", "length_ang": 1.711, "bond_order": 0.82, "charge": -1.05, "hydrogen_bonds_accepted": 0, "angle_from_the_leaving_atom": 82}, {"atoms": "Si2–N3", "group": "NH₂", "length_ang": 1.734, "bond_order": 0.76, "charge": -1.02, "hydrogen_bonds_accepted": 1, "angle_from_the_leaving_atom": 77}, {"atoms": "Si2–N4", "group": "NH₂", "length_ang": 1.731, "bond_order": 0.76, "charge": -1.01, "hydrogen_bonds_accepted": 1, "angle_from_the_leaving_atom": 80}, {"atoms": "Si2–F7", "group": "F", "length_ang": 1.646, "bond_order": 0.58, "charge": -0.61, "hydrogen_bonds_accepted": 0, "angle_from_the_leaving_atom": 177}]}, {"point": "the products' complex", "molecules": "SiH₇N₃F₂ + SiH₅N + NH₃ + 3 H₂O", "free_energy_at_25_C_kJ_per_mol": {"ωB97M-V": -59.8, "PBE0-D3(BJ)": -57.1, "r²SCAN-D4": -63.7, "LC-ωPBE-D3(BJ)": -54.8, "ωB97M-V in C-PCM": -51.0}, "energy_without_thermal_terms_by_ωB97M-V_kJ_per_mol": -123.3, "centre": "Si2", "centre's_charge": 1.86, "centre's_neighbours": [{"atoms": "Si2–N5", "group": "NH₂(Si), which leaves", "length_ang": 4.133, "bond_order": 0, "charge": -1.03, "hydrogen_bonds_accepted": 1}, {"atoms": "Si2–N1", "group": "NH₂", "length_ang": 1.74, "bond_order": 0.75, "charge": -1.01, "hydrogen_bonds_accepted": 1}, {"atoms": "Si2–N3", "group": "NH₂", "length_ang": 1.732, "bond_order": 0.78, "charge": -1.02, "hydrogen_bonds_accepted": 1}, {"atoms": "Si2–N4", "group": "NH₃", "length_ang": 1.959, "bond_order": 0.44, "charge": -0.78, "hydrogen_bonds_accepted": 0}, {"atoms": "Si2–F7", "group": "F", "length_ang": 1.655, "bond_order": 0.57, "charge": -0.61, "hydrogen_bonds_accepted": 0}, {"atoms": "Si2–F8", "group": "F", "length_ang": 1.705, "bond_order": 0.5, "charge": -0.65, "hydrogen_bonds_accepted": 0}]}], "other_minima": [{"point": "intermediate 4", "what": "an adduct", "molecules": "Si₂H₁₂N₄F⁺ + F⁻ + NH₃ + 3 H₂O", "free_energy_at_25_C_kJ_per_mol": {"ωB97M-V": -34.9, "PBE0-D3(BJ)": -34.7, "r²SCAN-D4": -40.7, "LC-ωPBE-D3(BJ)": -35.2, "ωB97M-V in C-PCM": -28.2}, "energy_without_thermal_terms_by_ωB97M-V_kJ_per_mol": -108.0, "centre": "Si2", "centre's_charge": 1.78, "centre's_neighbours": [{"atoms": "Si2–N5", "group": "NH(Si), which leaves", "length_ang": 1.725, "bond_order": 0.78, "charge": -1.19, "hydrogen_bonds_accepted": 0}, {"atoms": "Si2–N1", "group": "NH₃", "length_ang": 1.855, "bond_order": 0.53, "charge": -0.81, "hydrogen_bonds_accepted": 0, "angle_from_the_leaving_atom": 114}, {"atoms": "Si2–N3", "group": "NH₃", "length_ang": 1.97, "bond_order": 0.45, "charge": -0.78, "hydrogen_bonds_accepted": 0, "angle_from_the_leaving_atom": 90}, {"atoms": "Si2–N4", "group": "NH₂", "length_ang": 1.708, "bond_order": 0.85, "charge": -1.03, "hydrogen_bonds_accepted": 0, "angle_from_the_leaving_atom": 130}, {"atoms": "Si2–F7", "group": "F", "length_ang": 1.719, "bond_order": 0.47, "charge": -0.64, "hydrogen_bonds_accepted": 0, "angle_from_the_leaving_atom": 91}]}], "net_reaction": {"about": "That bond's reaction with the neutral reagent, between separate molecules in the continuum with no explicit water, each at 1 mol/L but for water, which is pure. Against eight measured equilibria, ωB97M-V's net reactions are 28 kJ/mol (109%) too favourable for the four in which HF replaces a borate's OH, and 6 (47%) off on average for the rest. Against the NBS tables (Wagman et al., J. Phys. Chem. Ref. Data 11, Suppl. 2, 1982), ωB97M-V in SMD hydrates a lone HF 14 kJ/mol (43%) too weakly, and a water 4 kJ/mol (16%) too strongly, which by itself makes the side with HF too high.", "smiles": "F + N[Si](N)(N)N[SiH3] >> N[SiH3] + N[Si](N)(N)F", "free_energy_at_25_C_kJ_per_mol": {"ωB97M-V": -86.1, "PBE0-D3(BJ)": -81.1, "r²SCAN-D4": -89.2, "LC-ωPBE-D3(BJ)": -81.9, "CCSD(T)": -83.0, "ωB97M-V in C-PCM": -86.6}, "energy_without_thermal_terms_by_ωB97M-V_kJ_per_mol": -73.3}, "other_saddles_or_held_points": {"about": "These are the structures' own B3LYP-D4 energies, with no thermal terms, above the reactants' complex. None is on the paths above.", "list": [{"between": ["intermediate 4", "intermediate 1"], "is_a_saddle": true, "energy_kJ_per_mol": -4.0, "changing_bonds_ang": ["N–H 1.30", "N–H 1.30"]}, {"between": ["an adduct", "an adduct"], "is_a_saddle": true, "energy_kJ_per_mol": 17.7, "changing_bonds_ang": ["N–H 1.22", "O–H 1.31"]}, {"between": ["an adduct", "an adduct"], "is_a_saddle": true, "energy_kJ_per_mol": 28.4, "changing_bonds_ang": ["N–H 1.28", "O–H 1.24"]}, {"between": ["the products' complex", "an adduct"], "is_a_saddle": true, "energy_kJ_per_mol": 32.6, "changing_bonds_ang": ["Si–N 2.50"]}, {"between": ["an adduct", "a side reaction's product"], "is_a_saddle": true, "energy_kJ_per_mol": 37.7, "changing_bonds_ang": ["Si–F 2.61", "Si–F 2.40"]}, {"between": ["the products' complex", "intermediate 2"], "is_a_saddle": false, "energy_kJ_per_mol": 39.4, "changing_bonds_ang": ["Si–N 3.08"]}, {"between": ["intermediate 4", "an adduct"], "is_a_saddle": true, "energy_kJ_per_mol": 57.1, "changing_bonds_ang": ["Si–F 2.76"]}]}, "starts_in_the_search": 10495, "series": ["Si–NHSiH₃, with NH₂ or OH on the centre, in which what changes is the number of OH groups on the centre", "Si–NHSiH₃, with NH₂ or F on the centre, in which what changes is the number of F groups on the centre", "Si–NHSiH₃, with NH₂ or H on the centre, in which what changes is the number of H groups on the centre", "Si–NHSiH₃, with NH₂ or CH₃ on the centre, in which what changes is the number of CH₃ groups on the centre", "Si–NHSiH₃, with NH₂ or SiH₃ on the centre, in which what changes is the number of SiH₃ groups on the centre", "Si–NHSiH₃, with NH₂ or OSiH₃ on the centre, in which what changes is the number of OSiH₃ groups on the centre", "Si(NH₂)–NHSiH₃, with NH₂ or NHSiH₃ on the centre, in which what changes is the number of NHSiH₃ groups on the centre", "Si(NH₂)₃ bound to N, in which what changes is the group that leaves", "Si(NH₂)₃ bound to SiH₃ through a bridge, in which what changes is the bridge", "Si(NH₂)₃–NHSiH₃ with each etchant"], "structures_ang": {"the separate cluster": ["N -0.501 1.489 0.628", "Si 0.413 0.029 0.599", "N 2.025 0.571 0.354", "N 0.536 -1.035 1.945", "N -0.399 -0.903 -0.616", "Si -1.293 -0.331 -1.976", "H -0.137 2.301 1.121", "H -1.515 1.454 0.710", "H 2.795 -0.093 0.399", "H 2.219 1.297 -0.332", "H -0.263 -1.604 2.216", "H 1.068 -0.753 2.766", "H -0.229 -1.908 -0.598", "H -1.598 -1.494 -2.849", "H -0.539 0.672 -2.774", "H -2.581 0.309 -1.592"], "the reactants' complex": ["N 0.705 2.317 2.087", "Si -0.243 1.599 0.881", "N -1.280 2.708 0.082", "N 0.805 0.976 -0.485", "N -1.005 0.220 1.503", "Si -1.360 -0.170 3.153", "F -0.524 -0.367 -2.439", "F 1.069 -3.077 -0.138", "N 1.416 -2.190 -2.595", "O -1.347 -1.989 -0.439", "O 2.338 -1.028 0.769", "O -2.535 1.361 -2.187", "H 0.920 3.311 2.076", "H 1.382 1.791 2.637", "H -2.074 3.054 0.623", "H -0.849 3.495 -0.407", "H 1.354 1.719 -0.934", "H 0.268 0.490 -1.251", "H -1.220 -0.537 0.831", "H -2.103 0.928 3.821", "H -2.194 -1.397 3.151", "H -0.139 -0.432 3.960", "H 1.876 -1.859 0.449", "H 2.342 -1.771 -2.722", "H 1.344 -2.631 -1.630", "H 1.271 -2.896 -3.323", "H 0.672 -1.445 -2.659", "H -0.485 -2.444 -0.266", "H -1.146 -1.406 -1.207", "H 1.485 0.273 -0.103", "H 3.269 -1.144 0.530", "H -2.181 1.850 -1.410", "H -1.831 0.691 -2.360"], "saddle 1": ["N -1.534 -0.273 1.413", "Si -0.632 1.057 0.869", "N 0.018 0.910 -0.857", "N -1.897 2.194 0.490", "N 0.582 1.793 1.821", "Si 2.087 1.192 2.438", "F 1.025 -0.670 0.981", "F -1.314 -1.053 -2.152", "N -0.301 -2.663 -0.284", "O -3.361 0.658 -1.591", "O 1.156 -1.413 -3.230", "O 2.766 -1.190 -0.905", "H -2.539 -0.186 1.538", "H -1.128 -1.017 1.968", "H -0.080 1.788 -1.378", "H -0.499 0.175 -1.405", "H -2.572 2.389 1.230", "H -1.630 3.080 0.059", "H 0.354 2.744 2.114", "H 3.120 0.915 1.411", "H 2.617 2.328 3.251", "H 1.980 0.044 3.369", "H 1.008 0.652 -0.881", "H 0.332 -3.352 -0.700", "H -0.792 -2.119 -1.044", "H -0.985 -3.147 0.304", "H 0.244 -1.975 0.293", "H -2.677 -0.009 -1.833", "H -2.928 1.212 -0.901", "H 1.713 -1.306 -2.428", "H 0.234 -1.290 -2.910", "H 3.445 -0.499 -0.919", "H 2.187 -0.971 -0.129"], "intermediate 1": ["N -0.101 -0.324 -2.544", "Si -0.019 -1.030 -0.938", "N 1.565 0.115 -0.557", "N 0.948 -2.440 -0.537", "N -0.892 -0.232 0.338", "Si -2.495 -0.590 0.848", "F -1.401 -2.024 -1.263", "F 0.811 2.834 -0.319", "N -1.203 2.262 -1.865", "O 0.879 -2.551 2.262", "O 0.456 2.113 2.122", "O 2.176 -0.067 2.463", "H 0.758 -0.006 -2.990", "H -0.658 -0.835 -3.227", "H 1.342 1.129 -0.578", "H 2.334 -0.040 -1.215", "H 0.597 -3.330 -0.886", "H 1.956 -2.404 -0.683", "H -0.420 0.466 0.907", "H -2.685 -1.981 1.343", "H -2.807 0.325 1.981", "H -3.523 -0.357 -0.202", "H 1.941 -0.063 0.385", "H -0.926 1.305 -2.216", "H -2.092 2.201 -1.360", "H -0.425 2.588 -1.209", "H -1.309 2.911 -2.650", "H 0.854 -2.550 1.261", "H -0.051 -2.537 2.533", "H 0.607 2.468 1.195", "H 0.612 2.858 2.720", "H 1.534 0.677 2.413", "H 1.640 -0.892 2.469"], "saddle 2": ["N -1.423 1.614 -0.325", "Si -1.113 -0.090 -1.360", "N -2.809 -0.329 -1.402", "N -0.098 0.823 -2.436", "N -0.250 -0.737 0.104", "Si -1.134 -1.856 1.156", "F -0.812 -1.549 -2.192", "F 1.009 1.460 1.346", "N 2.036 -1.784 -0.570", "O 2.831 -0.346 2.012", "O 2.283 1.643 -1.010", "O -0.751 1.338 3.292", "H -1.790 2.374 -0.905", "H -2.093 1.485 0.440", "H 0.814 -1.293 -0.274", "H -3.217 -1.086 -1.942", "H 0.163 0.363 -3.306", "H 2.380 -1.434 -1.467", "H 2.173 0.365 1.801", "H -0.187 -2.324 2.195", "H -2.282 -1.182 1.802", "H -1.601 -3.002 0.347", "H -3.502 0.348 -1.100", "H 0.151 0.031 0.676", "H 2.070 -2.806 -0.594", "H 3.618 0.126 2.321", "H 2.662 -1.451 0.173", "H -0.554 1.949 0.115", "H -0.315 1.800 -2.623", "H 1.541 1.310 -1.568", "H 1.892 1.628 -0.106", "H -1.601 1.212 2.845", "H -0.088 1.399 2.557"], "intermediate 2": ["N -0.992 1.444 -0.636", "Si -0.449 -0.271 -1.453", "N -2.098 -0.699 -1.611", "N 0.635 0.602 -2.484", "N 0.326 -0.726 0.172", "Si -0.592 -1.844 1.239", "F 0.063 -1.774 -2.079", "F 1.086 1.638 1.306", "N 2.811 -1.974 -0.297", "O -2.981 1.444 1.568", "O 2.798 1.594 -0.735", "O -0.736 1.638 3.125", "H -1.305 2.122 -1.337", "H -1.763 1.358 0.049", "H 1.263 -1.211 -0.039", "H -2.380 -1.547 -2.093", "H 1.046 0.097 -3.267", "H 3.154 -1.721 -1.226", "H -2.211 1.470 2.191", "H -1.854 -1.204 1.647", "H -0.833 -3.092 0.490", "H 0.267 -2.100 2.416", "H -2.880 -0.081 -1.423", "H 0.608 0.132 0.708", "H 2.780 -2.996 -0.263", "H -3.361 0.560 1.683", "H 3.528 -1.678 0.371", "H -0.213 1.873 -0.113", "H 0.431 1.561 -2.757", "H 2.169 1.212 -1.387", "H 2.245 1.663 0.081", "H -0.568 0.876 3.699", "H 0.007 1.634 2.453"], "saddle 3": ["N 2.135 -0.383 -0.913", "Si 1.249 -1.431 0.115", "N 1.674 -1.915 1.717", "N -0.373 -1.939 -0.517", "N 0.329 0.198 0.901", "Si 1.233 1.260 2.023", "F 1.995 -2.816 -0.571", "F -0.817 1.915 -1.025", "N -1.033 -0.428 -2.530", "O -3.095 1.355 0.059", "O 1.629 2.753 -1.298", "O -2.377 -0.789 1.588", "H 2.068 0.630 -0.948", "H 2.834 -0.751 -1.549", "H 1.193 -1.602 2.553", "H 2.092 -2.831 1.860", "H -0.374 -2.917 -0.816", "H -1.139 -1.830 0.157", "H -0.045 0.782 0.124", "H 0.599 2.598 2.016", "H 2.641 1.363 1.595", "H 1.134 0.667 3.374", "H -0.528 -0.136 1.377", "H -0.382 -0.507 -3.315", "H -0.713 -1.223 -1.552", "H -0.983 0.532 -2.144", "H -1.978 -0.597 -2.884", "H -3.703 1.131 -0.661", "H -2.235 1.601 -0.389", "H 1.751 3.502 -0.697", "H 0.672 2.497 -1.201", "H -2.728 -0.672 2.483", "H -2.722 -0.019 1.067"], "intermediate 3": ["N -0.427 1.551 -0.059", "Si 0.911 0.910 0.885", "N 0.632 0.368 2.504", "N 2.452 0.734 0.056", "N 0.407 -0.959 0.237", "Si 1.170 -2.407 0.948", "F 1.349 2.484 1.429", "F -2.323 -1.495 0.353", "N -2.764 0.851 1.395", "O 1.900 1.422 -2.591", "O 0.384 -0.928 -2.765", "O -2.292 -0.564 -2.069", "H -0.349 2.542 -0.280", "H -0.710 1.053 -0.902", "H 0.645 1.050 3.257", "H 0.027 -0.413 2.737", "H 2.863 -0.192 -0.053", "H 3.182 1.369 0.378", "H 0.550 -0.972 -0.790", "H 0.964 -3.551 0.030", "H 0.523 -2.681 2.247", "H 2.618 -2.161 1.119", "H -2.352 -0.964 -1.154", "H -2.677 0.908 2.414", "H -1.931 1.311 0.926", "H -3.638 1.298 1.105", "H -2.727 -0.161 1.066", "H 2.154 1.210 -1.645", "H 2.721 1.343 -3.098", "H -0.569 -0.735 -2.604", "H 0.842 -0.058 -2.797", "H -0.626 -1.090 0.336", "H -2.907 -1.075 -2.615"], "saddle 4": ["N -0.331 -3.258 1.140", "Si 0.251 -2.362 -0.197", "N 1.830 -1.650 -0.121", "N -0.909 -1.428 -1.078", "N -0.116 -0.215 1.580", "Si -1.682 0.041 2.292", "F 0.508 -3.568 -1.287", "F 0.521 2.269 0.178", "N 0.114 0.500 -2.949", "O 0.502 3.467 2.490", "O -1.310 2.574 -1.612", "O 2.311 0.932 -1.210", "H 0.067 -4.185 1.285", "H -0.517 -2.811 2.033", "H 2.168 -1.414 0.812", "H 2.548 -2.213 -0.581", "H -1.612 -2.004 -1.545", "H -1.397 -0.695 -0.567", "H 0.620 -0.435 2.254", "H -1.777 1.239 3.172", "H -2.031 -1.156 3.096", "H -2.658 0.206 1.186", "H 0.203 0.590 1.020", "H 1.068 0.694 -2.577", "H -0.483 1.322 -2.720", "H 0.130 0.319 -3.956", "H -0.259 -0.324 -2.408", "H 0.497 3.004 1.608", "H -0.212 3.047 2.992", "H -0.617 2.513 -0.892", "H -1.284 3.493 -1.916", "H 1.697 1.493 -0.669", "H 2.158 0.018 -0.853"], "the products' complex": ["N -1.332 0.660 -0.956", "Si -1.662 1.029 0.712", "N -2.772 0.159 1.718", "N -0.227 -0.194 1.246", "N 2.414 0.699 0.110", "Si 3.276 1.712 1.218", "F -0.736 2.232 1.371", "F -2.849 2.172 0.274", "N 1.160 -1.859 -2.139", "O -0.548 -2.772 -0.205", "O 0.788 2.159 -2.049", "O -3.280 -2.213 0.078", "H 0.013 1.689 -1.634", "H -0.944 -0.253 -1.184", "H 2.869 -0.168 -0.179", "H -2.447 -0.391 2.510", "H 0.696 0.108 0.870", "H 0.936 -0.909 -2.445", "H 0.079 -2.470 -0.937", "H 3.559 0.931 2.448", "H 4.575 2.245 0.717", "H 2.406 2.869 1.542", "H -3.666 0.595 1.934", "H 2.007 1.161 -0.712", "H 1.186 -2.440 -2.980", "H -0.206 -3.625 0.103", "H 2.116 -1.828 -1.775", "H -2.078 0.878 -1.614", "H -0.118 -0.236 2.263", "H 0.705 3.079 -1.756", "H -0.374 -1.161 0.914", "H -3.202 -1.394 0.621", "H -2.345 -2.465 -0.085"], "intermediate 4": ["N 0.032 -1.169 -1.283", "Si 0.913 -1.388 0.335", "N 1.468 0.496 0.185", "N 2.551 -1.865 0.248", "N -0.052 -1.008 1.714", "Si -1.135 -2.073 2.532", "F 0.378 -3.021 0.367", "F -0.547 2.400 0.152", "N -2.344 0.250 -0.718", "O 1.483 0.741 -2.932", "O -0.602 1.928 2.705", "O -0.229 2.785 -2.369", "H -0.157 -2.070 -1.731", "H 0.545 -0.580 -1.967", "H 2.041 0.766 0.990", "H 0.681 1.181 0.149", "H 2.826 -2.840 0.309", "H 3.346 -1.234 0.242", "H -0.089 -0.043 2.050", "H -0.461 -3.237 3.165", "H -1.782 -1.283 3.613", "H -2.216 -2.609 1.661", "H 2.041 0.671 -0.647", "H -0.915 -0.694 -1.127", "H -2.923 -0.153 0.021", "H -1.887 1.089 -0.337", "H -2.975 0.551 -1.463", "H 1.505 0.595 -3.889", "H 0.884 1.521 -2.800", "H -0.638 2.146 1.734", "H -1.523 1.787 2.966", "H 0.142 3.671 -2.496", "H -0.360 2.690 -1.380"]}, "run_times": ["search by a learned potential (OrbMol-v2) plus a model of solvation (33 atoms): 1,053 s on 32 vCPUs (AMD EPYC).", "convergence of saddles, with the descents to their ends, by B3LYP-D4 in C-PCM water, in PySCF, 10 runs (33 atoms): 370 to 1,080 s each on 16 vCPUs (AMD EPYC).", "relaxation of the lowest candidates by B3LYP-D4 in C-PCM water, in PySCF, 6 runs (33 atoms): 344 to 656 s each on 16 vCPUs (AMD EPYC, Intel Xeon).", "vibrations by B3LYP-D4 in C-PCM water, in PySCF, 10 runs (33 atoms): 718 to 1,014 s each on 32 vCPUs (AMD EPYC, Intel Xeon).", "def2-TZVPD single points in PySCF, in four functionals in SMD water, and in ωB97M-V also in C-PCM and a vacuum, 12 runs (33 atoms): 544 to 1,350 s each on 8 vCPUs (AMD EPYC, Intel Xeon).", "search by a learned potential (OrbMol-v2) plus a model of solvation, 5 runs (11 to 33 atoms): 122 to 960 s each on 16 vCPUs (AMD EPYC).", "relaxed scan of a bond by B3LYP-D4 in C-PCM water, in PySCF (33 atoms): 572 s on 16 vCPUs (Intel Xeon).", "relaxation of the lowest candidates by B3LYP-D4 in C-PCM water, in PySCF, 7 runs (2 to 17 atoms): 12 to 290 s each on 4 vCPUs (AMD EPYC, Intel Xeon).", "vibrations by B3LYP-D4 in C-PCM water, in PySCF, 3 runs (16 to 17 atoms): 160 to 174 s each on 16 vCPUs (AMD EPYC, Intel Xeon).", "def2-TZVPD single points in PySCF, in four functionals in SMD water, and in ωB97M-V also in C-PCM and a vacuum, 6 runs (2 to 17 atoms): 11 to 184 s each on 4 vCPUs (AMD EPYC).", "search by a learned potential (OrbMol-v2) plus a model of solvation, 2 runs (2 to 7 atoms): 11 to 22 s each on 4 vCPUs (AMD EPYC).", "vibrations by B3LYP-D4 in C-PCM water, in PySCF, 3 runs (2 to 11 atoms): 7 to 154 s each on 4 vCPUs (AMD EPYC)."]}